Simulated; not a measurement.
{"material": "amorphous La₂Hf₂O₇", "defect": "N in place of O", "method": "These results are calculated by density functional theory, in the hybrid HSE06 unless a key names another functional. The film is modelled by 6 periodic cells, with no surface, which were chosen from 8 for a low energy and a wide gap. First the learned potential PET-MAD-S 1.6 quenched them from the melt at about 80 K/ps, with springs to keep hot anions from pairing. r²SCAN then aged each by keeping whichever of over 100 local disturbances lowered it, and r²SCAN+rVV10 relaxed it to zero stress. Plain r²SCAN then relaxed its atoms once more. Each site is a random O atom of a cell. The film only relaxes about the defect, and isn't melted or annealed with it, so an impurity that was there during growth may be bonded otherwise. Our plane-wave PAW DFT code relaxed each charge at fixed volume and spin, first in r²SCAN (500 eV) from distorted starts and from the neighbouring charges' structures, and then in HSE06 (450 eV) from the best of those, at Γ. Spin–orbit coupling and zero-point motion are left out. Charged cells have Kumagai and Oba's correction, and vertical levels that of Gake et al., both in our own code, with the film's dielectric constants from perturbation theory in r²SCAN, at Γ in one to three of its cells.", "known_error": "In our tests, mostly on vacancies, H and main-group guests in oxides and nitrides, a site's thermodynamic level in HSE06 moved by 0.05 eV in VASP at the same structures (root mean square), by 0.2 in a cell four times as large, and by 0.2 with 60% more starts, which moved a mean of six sites by 0.1. Most hardly moved, and a few by 1 eV or more. Those starts moved HSE06's vertical levels by 0.4 eV, and formation energies in both HSE06 and r²SCAN by 0.2, apart from two sites in Si₃N₄. Where we compared them, HSE06's gaps of such cells lay from about 1.5 eV under measured ones (SiO₂ and AlN) to about 1 over (Nb₂O₅), so whether a level near an edge is in a real film's gap isn't settled.", "check_against_measurements": "In HSE06, eleven vertical levels in amorphous oxides were 0.9 eV from measured absorption, photoemission and detrapping energies (root mean square), which misses our bar of 0.6, though an absorption also has the attraction that these leave out. The error in a change was 1.2 eV, against 2.1 for predicting none. HSE06's thermodynamic levels in two silicate glasses failed against redox potentials in melts: under 80% of pairs were in order, and changes were worse than predicting none. A melt compensates each charge and these cells don't, and the errors follow the defect's charge, by about 1 eV for each unit.", "definitions": "A level is the Fermi level at which two relaxed charges are equal in energy, whatever barrier lies between them. A vertical level keeps the atoms of its first charge, and has no attraction between electron and hole. Each method's edges are its own highest filled and lowest empty levels of the same cell with nothing added. They can be tail states, and they and the film's own traps can lie on the miscoordinated atoms that a fast quench leaves. U is the level at which a charge gains an electron less that at which it loses one. It is given only at sites where every carrier is on or beside the defect, so its mean needn't be the difference of the mean levels. A carrier counts as spread if under about half of it lies in a sphere of 15 atoms' volume. So small a cell can't hold a shallow, hydrogen-like state. A state with no unpaired electron is spin-restricted. Each method has its own state of each charge, which is the lowest that it found, except that one with a spread carrier has to be 0.7 eV lower to count, and one with a carrier trapped elsewhere 0.5 eV. Charges that weren't tried can be lower, as the film itself can trap further carriers. A bond is any contact within 0.45 Å of the covalent radii's sum that no third atom bridges at over 80°. Formation energies have the Fermi level at the method's own valence edge, and exchange atoms with N₂ molecules and O₂ molecules. They leave out what the glass itself gained, where undoing the defect shows a gain. An atom's spin or share is that in its Voronoi cell.", "charges_tried": ["+1", "0", "−1"], "site": "4 of 6", "place_angstrom": [7.6, 9.7, 0.21], "bonds_of_the_O_that_was_there_in_r2scan": "Hf at 2.01, La at 2.35, La at 2.51 Å", "the_host_cells_atoms_by_number_of_bonds_in_r2scan": {"Hf": {"5": 1, "6": 17, "7": 2}, "La": {"6": 4, "7": 8, "8": 8}, "O": {"3": 20, "4": 45, "5": 5}}, "structure_before_relaxing_made_from_the_r2scan_host": {"lattice_angstrom": [[12.115, -0.033, -0.214], [-0.045, 11.335, 0.431], [-0.214, 0.438, 11.78]], "positions_angstrom": {"Hf1": [11.78, 10.47, 8.44], "Hf2": [11.48, 3.93, 7.73], "Hf3": [9.58, 3.86, 5.01], "Hf4": [0.79, 9.04, 11.22], "Hf5": [2.85, 4.09, 6.02], "Hf6": [7.45, 6.61, 6.14], "Hf7": [3.9, 0.92, 6.34], "Hf8": [0.33, 4.53, 2.94], "Hf9": [9.49, 1.21, 7.01], "Hf10": [3.72, 2.42, 3.08], "Hf11": [0.78, 6.91, 5.06], "Hf12": [2.95, 10.09, 8.84], "Hf13": [5.0, 4.72, 8.55], "Hf14": [10.8, 7.06, 7.2], "Hf15": [3.25, 10.85, 0.73], "Hf16": [1.59, 2.28, 0.96], "Hf17": [5.7, 8.06, 9.37], "Hf18": [6.61, 2.56, 7.28], "Hf19": [8.45, 10.87, 1.61], "Hf20": [7.06, 6.31, 0.39], "La21": [6.86, 10.0, 6.96], "La22": [9.32, 9.34, 10.6], "La23": [10.02, 10.01, 4.84], "La24": [6.19, 8.54, 3.3], "La25": [4.07, 7.78, 6.28], "La26": [6.25, 0.02, 9.93], "La27": [6.33, 4.81, 3.33], "La28": [10.46, 1.84, 10.33], "La29": [0.29, 1.5, 4.88], "La30": [9.88, 6.97, 2.95], "La31": [3.67, 7.39, 0.85], "La32": [7.24, 1.2, 3.9], "La33": [8.31, 4.99, 9.38], "La34": [9.49, 2.85, 1.51], "La35": [5.47, 3.1, 11.91], "La36": [1.91, 6.31, 9.0], "La37": [11.8, 10.57, 1.74], "La38": [2.81, 10.19, 4.06], "La39": [11.21, 5.88, 11.34], "La40": [2.29, 2.3, 9.07], "O41": [7.58, 1.0, 8.11], "O42": [5.24, 6.16, 1.79], "O43": [2.29, 2.12, 6.02], "O44": [8.21, 2.67, 5.99], "O45": [6.75, 4.71, 7.19], "O46": [4.05, 3.92, 4.35], "O47": [6.97, 4.8, 12.55], "O48": [9.63, 3.07, 8.34], "O49": [9.87, 9.27, 2.55], "O50": [8.52, 11.35, 6.06], "O51": [7.59, 1.73, 12.24], "O52": [6.16, 7.61, 7.41], "O53": [1.59, 9.38, 1.24], "O54": [10.88, 2.55, 6.19], "O55": [3.54, 2.99, 1.12], "O56": [4.48, 3.05, 7.15], "O57": [9.78, 11.3, 12.07], "O58": [3.11, 10.34, 6.75], "O59": [7.2, 10.55, 3.19], "O60": [10.81, 5.15, 6.13], "O61": [11.02, 7.76, 5.17], "O62": [11.36, 5.74, 8.77], "O63": [7.73, 6.93, 2.14], "O64": [3.67, 7.91, 8.76], "O65": [8.89, 6.51, 7.61], "O66": [11.16, 8.19, 11.64], "O67": [5.08, 9.94, 8.79], "O68": [8.05, 8.41, 5.41], "O69": [10.08, 0.16, 8.59], "O70": [0.92, 4.24, 1.02], "O71": [11.79, 10.57, 10.49], "O72": [5.17, 9.45, 5.15], "O73": [1.14, 8.99, 9.14], "O74": [6.03, 5.98, 9.76], "O75": [3.68, 5.57, 7.15], "O76": [4.15, 9.44, 2.09], "O77": [1.37, 4.11, 7.54], "O78": [9.55, 0.65, 2.72], "O79": [3.93, 0.82, 4.26], "O80": [6.22, 3.16, 9.29], "O81": [11.11, 11.31, 6.64], "O82": [1.38, 11.53, 8.6], "O83": [5.44, 8.06, 11.37], "O84": [8.5, 6.93, 11.04], "O85": [0.31, 10.76, 4.24], "O86": [9.7, 4.05, 11.02], "O87": [10.61, 5.0, 1.75], "O88": [2.54, 0.59, 1.94], "O89": [2.93, 9.93, 10.95], "O90": [0.16, 6.55, 3.17], "O91": [1.44, 4.99, 4.81], "O92": [0.82, 7.02, 7.06], "O93": [1.57, 7.12, 11.24], "O94": [8.52, 5.58, 4.7], "O95": [7.38, 9.25, 9.27], "O96": [3.92, 0.7, 8.39], "O97": [11.09, 3.34, 3.69], "O98": [11.78, 1.6, 0.8], "O99": [5.69, 2.5, 2.6], "O100": [1.88, 1.43, 11.23], "O101": [4.89, 11.77, 0.14], "O102": [10.6, 8.78, 8.16], "O103": [5.83, 6.6, 4.84], "O104": [2.37, 7.94, 4.63], "O105": [1.59, 2.78, 3.08], "O106": [3.48, 4.38, 9.75], "O107": [12.21, 2.99, 9.39], "O108": [5.9, 1.05, 6.05], "O109": [8.31, 3.3, 3.45], "N110": [7.6, 9.7, 0.21]}}, "gap_in_hse06_ev": 5.4, "gap_in_r2scan_ev": 4.3, "levels": [{"charges": "+1/0", "above_valence_edge_in_hse06_ev": 2.37, "below_conduction_edge_in_hse06_ev": 3.03, "above_valence_edge_in_r2scan_ev": 1.57}, {"charges": "0/−1", "above_valence_edge_in_hse06_ev": 2.46, "below_conduction_edge_in_hse06_ev": 2.94, "above_valence_edge_in_r2scan_ev": 1.66}], "vertical_levels": [{"from_charge": "0", "to_charge": "+1", "above_valence_edge_in_hse06_ev": 0.56, "below_conduction_edge_in_hse06_ev": 4.84}, {"from_charge": "0", "to_charge": "−1", "above_valence_edge_in_hse06_ev": 3.75, "below_conduction_edge_in_hse06_ev": 1.66}, {"from_charge": "−1", "to_charge": "0", "above_valence_edge_in_hse06_ev": 0.88, "below_conduction_edge_in_hse06_ev": 4.52}], "u_by_charge_in_hse06_ev": {"0": 0.09}, "states_in_hse06": [{"charge": "+1", "unpaired_electrons": 0, "carriers": "on or beside the defect", "lowest_of_the_charges_tried_at_fermi_levels": "below 2.37 eV", "formation_energy_in_hse06_ev": 2.95, "formation_energy_in_r2scan_ev": 3.72, "correction_included_in_hse06_ev": 0.06, "bonds_of_the_added_N": "O at 1.54, Hf at 2.13, La at 2.38, La at 2.46 Å", "new_bonds_between_anions": ["O57–N110 at 1.54 Å"], "other_minima": [{"uncorrected_energy_over_this_in_hse06_ev": 0.17, "unpaired_electrons": 0}, {"uncorrected_energy_over_this_in_hse06_ev": 0.61, "unpaired_electrons": 2}], "unpaired_electrons_tried_in_either_method": [0, 2], "starts": {"HSE06": 3, "r²SCAN": 18}, "largest_force_ev_per_angstrom": 0.034, "relaxed_positions_of_atoms_that_moved_over_0.15_angstrom": {"Hf16": [1.52, 2.13, 0.98], "Hf19": [8.55, 10.96, 1.84], "La22": [9.45, 9.02, 10.32], "La23": [10.11, 9.91, 5.05], "La24": [6.31, 8.62, 3.37], "La26": [6.54, 0.08, 10.04], "La28": [10.32, 1.72, 10.36], "La31": [3.81, 7.36, 0.78], "La34": [9.33, 2.98, 1.45], "La35": [5.21, 3.3, 11.82], "La37": [11.8, 10.32, 1.73], "O42": [5.24, 5.75, 1.41], "O47": [7.1, 4.64, 12.29], "O49": [9.82, 9.35, 2.73], "O51": [8.03, 1.66, 11.99], "O57": [9.48, 10.81, 11.91], "O59": [6.98, 10.75, 2.98], "O63": [7.64, 6.77, 2.14], "O67": [5.14, 10.03, 9.01], "O70": [0.77, 4.06, 1.01], "O78": [9.42, 0.8, 2.84], "O83": [5.65, 8.17, 11.43], "O84": [8.58, 6.81, 10.98], "O93": [1.73, 7.12, 11.25], "O98": [11.78, 1.25, 0.71], "O100": [2.04, 1.43, 11.23], "O101": [5.05, 11.81, 0.17], "O102": [10.69, 8.8, 7.99], "O107": [12.14, 2.76, 9.33], "N110": [8.29, 9.74, 0.11]}}, {"charge": "0", "unpaired_electrons": 1, "carriers": "on or beside the defect", "lowest_of_the_charges_tried_at_fermi_levels": "above 2.37 eV and below 2.46 eV", "formation_energy_in_hse06_ev": 5.32, "formation_energy_in_r2scan_ev": 5.28, "bonds_of_the_added_N": "Hf at 2.21, Hf at 2.35, La at 2.77, La at 2.83 Å", "atoms_with_most_spin": [{"atom": "N110", "spin": 0.89}], "other_minima": [{"uncorrected_energy_over_this_in_hse06_ev": 0.12, "unpaired_electrons": 1}], "unpaired_electrons_tried_in_either_method": [1], "starts": {"HSE06": 2, "r²SCAN": 18}, "largest_force_ev_per_angstrom": 0.04, "relaxed_positions_of_atoms_that_moved_over_0.15_angstrom": {"Hf19": [8.47, 10.74, 1.76], "Hf20": [7.09, 6.65, 0.5], "La26": [6.0, 0.13, 9.63], "La34": [9.65, 2.73, 1.56], "O42": [5.28, 6.57, 2.0], "O47": [6.66, 5.06, 12.53], "O51": [7.53, 1.67, 12.62], "O57": [9.58, 11.27, 12.01], "O59": [7.39, 10.51, 3.48], "O63": [7.81, 6.7, 2.37], "O67": [5.02, 9.94, 8.55], "O74": [5.98, 6.05, 9.58], "O78": [9.79, 0.51, 2.66], "O83": [5.3, 8.03, 11.31], "O95": [7.22, 9.41, 9.5], "N110": [7.61, 8.91, 0.87]}}, {"charge": "−1", "unpaired_electrons": 0, "lowest_of_the_charges_tried_at_fermi_levels": "above 2.46 eV", "formation_energy_in_hse06_ev": 7.78, "formation_energy_in_r2scan_ev": 6.95, "correction_included_in_hse06_ev": 0.05, "bonds_of_the_added_N": "Hf at 1.98, La at 2.56, La at 2.56, Hf at 2.68 Å", "unpaired_electrons_tried_in_either_method": [0], "starts": {"HSE06": 1, "r²SCAN": 9}, "largest_force_ev_per_angstrom": 0.032, "relaxed_positions_of_atoms_that_moved_over_0.15_angstrom": {"Hf19": [8.49, 10.63, 1.64], "Hf20": [7.09, 6.68, 0.47], "La26": [6.26, -0.17, 10.03], "La27": [6.4, 4.93, 3.25], "La29": [0.17, 1.43, 4.79], "La34": [9.71, 2.66, 1.64], "La35": [5.6, 3.09, 12.02], "O42": [5.29, 6.65, 2.03], "O43": [2.31, 2.1, 5.83], "O47": [6.63, 5.14, 12.53], "O51": [7.6, 1.66, 12.66], "O59": [7.59, 10.51, 3.49], "O63": [7.81, 6.86, 2.32], "O74": [5.99, 6.02, 9.58], "O78": [10.21, 0.65, 2.97], "O79": [4.15, 0.86, 4.21], "O83": [5.27, 8.0, 11.29], "O85": [0.56, 10.7, 4.26], "N110": [7.6, 9.31, 0.46]}}]}